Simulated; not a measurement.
{"formula": "GeSiS3", "space_group": "P2_1/c", "property": "point defect", "of": {"defect": "Si on Ge's site"}, "method": {"name": "r²SCAN+rVV10 supercell at one k-point, searched from several starting structures in PBEsol, corrected for its size, and set against HSE06's band edges", "program": "VASP 6.6.1, with our DFT code for the band edges and the permittivity, and pydefect 0.10.1 for the correction", "known_error": "This sort of defect wasn't checked systematically, but donors' levels deeper than 0.1 eV were 0.4 eV from measured ones on average, and anion vacancies' 0.6 eV, and localised holes were up to 0.8 eV too deep; formation energies were 0.5 eV off for Schottky and Frenkel pairs, nearly all in halides, and a like calculation of neutral oxygen vacancies was 0.8 eV off."}, "notes": ["Charges from +2 to −2 were calculated, in a supercell of 60 atoms whose images lie 10.5 Å apart. There, at one mean-value k-point, away from Γ, VASP relaxed 18 defect structures with PBEsol, and then, with r²SCAN+rVV10, the best at each charge that the defect held. A relaxation stops, often at its first step in the second functional, once it is predicted to gain under 4 meV more in the first or 8 meV in the second, and that gain is counted. One that runs out of steps may have up to 50 meV left. The size correction (after Kumagai and Oba) uses a static permittivity of 5.9 to 14.5 by axis.", "An electron that might trap itself beside it wasn't sought. Only the nearest neighbours are listed, so longer bonds may be left out. HSE06 often makes so wide a gap too narrow, by a few tenths of an eV or, in the widest, by over 2 eV, so levels may lie further from one edge or both than is given, and one just inside the true gap may be missed. The edges' error also passes into the formation energies of charged states, and of those with a shallow or localised carrier.", "The remaining notes are on the crystal's structure and ground state.", "The gap in r²SCAN+rVV10 is typically 20 to 30% too narrow, by our tests."], "caution": "Some of these results are doubtful; see the notes after them.", "structure": {"cell": {"a": 7.05, "b": 10.491, "c": 6.562, "beta": 107.14}, "sites": [["Ge", "4e", 0.1244, 0.0429, 0.2774], ["Si", "4e", 0.3083, 0.7245, 0.4861], ["S", "4e", 0.0492, 0.664, 0.9], ["S", "4e", 0.2169, 0.5296, 0.4398], ["S", "4e", 0.5084, 0.7355, 0.8039]], "relaxed_in": "r²SCAN+rVV10", "starting_structure": "a calculated one from the Alexandria database"}, "values": {"host_band_gap_eV": 2.9, "stable_charges": [2, 1, 0, -2], "further_charges_may_be_stable": true, "transition_levels": [{"charges": "+2/+1", "above_valence_band_eV": null, "below_conduction_band_eV": null}, {"charges": "+1/0", "above_valence_band_eV": 0.85, "below_conduction_band_eV": 2.04, "kind": "hole localised at the defect"}, {"charges": "0/-2", "above_valence_band_eV": 2.54, "below_conduction_band_eV": 0.35}], "formation_energy_with_fermi_level_at_valence_band_top_eV": {"+2": 0.64, "+1": 0.73, "0": 1.58, "-2": 6.67}, "formation_energy_with_fermi_level_in_mid_gap_eV": 1.58, "growth_for_these_energies": {"favours_the_defect": "most", "chemical_potentials_from_elements_at_0_K_eV": {"Si": -1.06, "Ge": 0.0}, "in_equilibrium_with": ["the phases into which the crystal would decompose, in its place", "solid SiS₂ from the Materials Project", "solid GeSiS₄ from Alexandria"]}, "unpaired_electrons": {"+2": 0, "+1": 1, "0": 0, "-2": 0}}, "ground_state": {"method": "r²SCAN+rVV10", "program": "our DFT code", "energy_above_hull_meV_per_atom": 26, "magnetic_order": "none"}, "notes_on_the_results": {"notes": ["Aligned by the mean electrostatic potential, HSE06's valence-band top lies 0.27 eV below r²SCAN+rVV10's, and its conduction-band bottom 0.30 eV above r²SCAN+rVV10's, whose gap is 2.33 eV with the supercell's settings. Unless it is said below, a deep level stays put while those edges move, so its depth changes by that edge's shift.", "The level (+2/+1) isn't settled, since if the localised hole comes out too deep, it comes out too near the valence band. The crossing (+2/0) doesn't depend on that, and lies 0.47 eV above the valence-band top. At the level (+1/0) the hole is localised on a single Si (one with 3 S neighbours). Its energy is taken from the orbital that it empties, in the distorted cell with that orbital filled, since r²SCAN would spread it out, and moves with the valence-band top from r²SCAN to HSE06. In our tests holes that spread this far over their neighbours came out 0.2 to 0.3 eV too deep in a cell of the usual size. The level (0/−2) is where those two charges cross, but the charge −1 may be stable between them, since its hole might trap itself in so polar a crystal, and no distortion that would trap it was calculated. The charge of 0 may not be stable at all, since the state at a charge of −1 may lie lower.", "At a charge of 0, it has 3 S at 2.30 to 2.50 Å, where Ge had 3 S at 2.41 to 2.60 Å. At a charge of +2, it has 4 S at 2.12 to 2.28 Å, where Ge had 3 S at 2.41 to 2.60 Å, and lies 1.1 Å off the site, and 3 S atoms have moved 0.6 to 0.8 Å towards the defect's site. At a charge of −2, it has 2 S at 2.33 to 2.40 Å, where Ge had 3 S at 2.41 to 2.60 Å (of which 1 S is now 3.61 Å away), and lies 1.2 Å off the site, and one Ge atom has moved 1.2 Å towards the defect's site. At a charge of +1 the defect has the localised hole. 45% of its orbital is on one Si, with 35% in all on three S nearby. The Si's 3 bonds to S, of 2.30 to 2.50 Å, shorten by between 0.14 and 0.23 Å. The Si moves 0.38 Å relative to those neighbours.", "These energies put the crystal 26 meV per atom above its competing phases of other formulas, which is within the functional's error, so it is taken as level with them, which narrows the chemical potentials' range or fixes them.", "The following capture's numbers are only for information, and aren't settled, since the carrier is loosely trapped, and in GaN such a one's emission came out 0.8 eV too low. At a charge of +1 the defect can capture an electron from the conduction-band bottom, which frees 2.04 eV. The atoms then move, by 3.8 amu^½ Å in mass-weighted distance, and give 0.75 eV to phonons, so the emission peaks at 1.29 eV. Of that relaxation, 0.13 eV is the correction for the cell's size, mostly for the ions' polarisation beyond it. The motion and its forces are only those within the cell. By the forces that set off that motion, the phonons' mean energy is 41 meV, and so the Huang–Rhys factor is 18. That makes the band 0.41 eV wide at half its height in the cold, and 0.51 eV at 300 K. The two states' parabolas cross 0.56 eV up, which is the classical barrier to capture without light. Any error in HSE06's gap passes into these energies.", "These further numbers aren't settled. With a calculated band mass of 2.1 free-electron masses, a hydrogen-like model would bind the hole at a charge of −1 by roughly 1.1 eV, though it doesn't hold for so tight an orbit.", "By this method a hole also traps itself in the perfect crystal, by perhaps 0.18 eV, so no more than the rest of its depth binds it to the defect.", "These numbers aren't settled, and are only for information. Counted from the valence-band top, the runs put the level (+2/+1) at 0.09 eV."]}, "run_times": {"this_property": ["Our DFT code, r²SCAN single point, 2 runs (20 atoms): 10 s (24 k-points) and 17 s (90 k-points) on 4 vCPUs (Intel Xeon 6975P-C).", "Our DFT code, r²SCAN single point with band energies, 3 runs (20 atoms, 24 k-points): from 11 s (bands at 17 k-points) to 36 s (bands at 78 k-points) on 4 vCPUs, summing to 65 s.", "Our DFT code, r²SCAN single point with band energies (20 atoms, 48 k-points, bands at 4 k-points): 3 s on one H100 GPU.", "Our DFT code, HSE06 single point with band energies (20 atoms, 24 k-points, bands at 2 k-points): 3.9 min on 16 vCPUs (AMD EPYC).", "Our DFT code, r²SCAN DFPT Γ-point phonons, permittivity and Born charges with their ground state (20 atoms, 32 k-points, further k-points of its own for the field's response): 2.5 min on 4 vCPUs (AMD EPYC 9R45).", "pydefect, finite-size charge corrections, 23 runs: 2 to 10 s each on 4 vCPUs (AMD EPYC), summing to 88 s.", "Its runs, timed or not, include those on the perfect crystal, and any on an element, but not those behind its hull of competing phases."]}}